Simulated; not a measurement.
{"formula": "BiMgF5", "space_group": "P2_1/c", "property": "electric field gradients and quadrupole couplings", "method": {"name": "r²SCAN", "program": "dft", "known_error": "In our tests on 74 crystals, 83 quadrupole couplings of various elements lay typically 10% from the measured ones, and within 25% four times in five, though small ones can be far off."}, "notes": ["The gradients are for atoms at rest. Vzz is the tensor's principal value of largest size. A coupling is the size of eQVzz/h, for the isotope's tabulated quadrupole moment Q (Stone, IAEA, INDC(NDS)-0833, 2021, and for Bi arXiv:2503.19488). A site's number counts its element's sites in the structure's order. The gradients are calculated with harder PAW data than usual, which can change the gradients at elements other than Bi by about a tenth.", "Spin–orbit coupling is left out, which can move the gradients at and beside Bi. In our tests it moved some heavy elements' by next to nothing, and Bi's in Bi₂Se₃ by over half.", "The remaining notes are on the crystal's structure and ground state.", "Without spin–orbit coupling, the gap in r²SCAN of a compound of Pb, Bi or Po can be far wider than the real one, as it is in PbTe and Bi₂Te₃.", "With spin–orbit coupling a gap in r²SCAN is usually too narrow, so it needn't be nearer the real one than the gap without."], "caution": "Some of these results are doubtful; see the notes after them.", "values": {"sites": {"Bi": {"Vzz_1e21_V_per_m2": -19.8, "asymmetry": 0.65, "Vzz_axis": "at 45° to its shortest bond (to F)", "isotope": "209Bi", "quadrupole_coupling_size_MHz": 202, "highest_NQR_line_MHz": 32.6}, "Mg": {"Vzz_1e21_V_per_m2": 1.11, "asymmetry": 0.55, "isotope": "25Mg", "quadrupole_coupling_size_MHz": 5.36, "highest_NQR_line_MHz": 1.53}, "F1": {"Vzz_1e21_V_per_m2": -6.05, "asymmetry": 0.69}, "F2": {"Vzz_1e21_V_per_m2": 7.96, "asymmetry": 0.94}, "F3": {"Vzz_1e21_V_per_m2": 9.34, "asymmetry": 0.11}, "F4": {"Vzz_1e21_V_per_m2": 7.21, "asymmetry": 0.7}, "F5": {"Vzz_1e21_V_per_m2": 7.15, "asymmetry": 0.47}}}, "structure": {"cell": {"a": 4.926, "b": 9.807, "c": 8.153, "beta": 95.1}, "sites": [["Bi", "4e", 0.0495, 0.2406, 0.3998], ["Mg", "4e", 0.4518, -0.0079, 0.8064], ["F", "4e", 0.1298, 0.6292, 0.3276], ["F", "4e", 0.23, 0.1484, 0.6999], ["F", "4e", 0.234, 0.6071, 0.7003], ["F", "4e", 0.3455, 0.1028, 1.0028], ["F", "4e", 0.4428, 0.1256, 0.368]], "relaxed_in": "r²SCAN", "starting_structure": "a calculated one from the Materials Project"}, "ground_state": {"method": "r²SCAN", "program": "dft", "energy_above_hull_meV_per_atom": 69, "magnetic_order": "none"}, "notes_on_the_results": {"notes": ["By Löwdin's projections, Bi's p orbital along the axis of Vzz holds 0.46 electrons, and the two across it 0.40 each on average. These counts move charge from anions to cations, so they compare only between sites with like neighbours, and to about 0.03 electron. In our tests an imbalance of under 0.2 electron followed the gradient poorly.", "Where the asymmetry is near 1, Vzz's sign and axis say little.", "The remaining notes are on the crystal's structure and ground state.", "The crystal's relaxation moved far from the starting structure.", "Another structure of this formula, one from the Materials Project in space group C2/c, lies 8 meV per atom below the crystal."]}, "run_times": {"this_property": ["r²SCAN single point with electric field gradients (28 atoms, 108 k-points, 800 eV cutoff): 33 s on 16 vCPUs (Intel Xeon).", "r²SCAN single point (28 atoms, 108 k-points): 24 s on 16 vCPUs (Intel Xeon).", "Together these used 15 vCPU-minutes."]}}